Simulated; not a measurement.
{"formula": "C8H14O8", "space_group": "P-1", "property": "effective masses", "method": {"name": "r²SCAN+rVV10 without spin–orbit coupling or phonons, as the bare bands' conductivity masses, averaged over each edge's carriers at 300 K", "program": "The DFT code and BoltzTraP2 26.3.1"}, "notes": ["A carrier's mass is the harmonic mean over directions.", "The distance to the next band is the least at one k-point, among the states within 0.1 eV of the edge.", "A density-of-states mass gives the effective density of states at 300 K, and can lie under the conductivity mass where a band isn't parabolic.", "Values are capped at 50 mₑ. A heavier mass is only rough, and the interpolation's noise can make it far too light.", "Coordinates of k are in the reciprocal axes of the conventional cell.", "The remaining notes are on the crystal's structure and ground state.", "In a crystal of molecules, the gap in r²SCAN+rVV10 was typically 35 to 45% narrower than by G₀W₀ in our tests."], "values": {"electron_mass_mₑ": 14, "electron_masses_by_direction_mₑ": {"at 8° from [1−1−1]": 8.8, "at 18° from [111]": 13, "at 13° from [01−1]": 48}, "electron_density_of_states_mass_mₑ": 15, "effective_density_of_conduction_states_at_300_K_per_cm3": 1.5e+21, "conduction_bottom_at": "near k = (0.31, 0.32, −0.36)", "distance_to_the_next_conduction_band_eV": 0.0, "hole_mass_mₑ": 20, "hole_masses_by_direction_mₑ": {"at 13° from a": 11, "at 14° from [01−1]": 25, "at 23° from the normal to the ac plane": "over 50"}, "hole_density_of_states_mass_mₑ": 14, "effective_density_of_valence_states_at_300_K_per_cm3": 1.3e+21, "valence_top_at": "near k = (0.09, 0.28, 0.31)", "distance_to_the_next_valence_band_eV": 0.02}, "structure": {"cell": {"a": 7.716, "b": 7.961, "c": 9.113, "alpha": 95.5, "beta": 109.23, "gamma": 107.13}, "sites": [["C", "2i", 0.0595, 0.2976, 0.1344], ["C", "2i", 0.0631, 0.2694, 0.5458], ["C", "2i", 0.1157, 0.7812, 0.4121], ["C", "2i", 0.2532, 0.3437, 0.6949], ["C", "2i", 0.278, 0.9609, 0.2727], ["C", "2i", 0.2889, 0.197, 0.7853], ["C", "2i", 0.3803, 0.5056, 0.2272], ["C", "2i", 0.4219, 0.4255, 0.6407], ["H", "2i", -0.0052, 0.4018, 0.1359], ["H", "2i", 0.0177, 0.8181, 0.829], ["H", "2i", 0.0596, 0.2579, 0.0167], ["H", "2i", 0.057, 0.3737, 0.4769], ["H", "2i", 0.0639, 0.1525, 0.473], ["H", "2i", 0.2398, 0.042, 0.1865], ["H", "2i", 0.2717, 0.4605, 0.9041], ["H", "2i", 0.298, 0.8434, 0.2191], ["H", "2i", 0.3437, 0.9751, 0.768], ["H", "2i", 0.3268, 0.7133, 0.8205], ["H", "2i", 0.4105, 0.041, 0.3742], ["H", "2i", 0.3933, 0.5326, 0.5817], ["H", "2i", 0.4257, 0.3231, 0.5539], ["H", "2i", 0.4826, 0.1419, 0.0582], ["O", "2i", 0.1148, 0.9055, 0.3236], ["O", "2i", 0.2441, 0.7171, 0.4514], ["O", "2i", 0.2346, 0.479, 0.795], ["O", "2i", 0.2583, 0.3633, 0.2503], ["O", "2i", 0.2977, 0.2065, 0.9225], ["O", "2i", 0.3085, 0.0668, 0.7009], ["O", "2i", 0.3346, 0.5746, 0.1135], ["O", "2i", 0.3898, 0.8433, 0.8623]], "relaxed_in": "r²SCAN+rVV10", "starting_structure": "a measured one from the Crystallography Open Database"}, "ground_state": {"method": "r²SCAN+rVV10", "program": "dft", "energy_above_hull_meV_per_atom": 160, "magnetic_order": "none"}, "notes_on_the_results": {"notes": ["Holes, whose edge lies at a point near k = (0.09, 0.28, 0.31): 10.9 mₑ at 13° from a, 24.9 at 14° from [01−1] and 60 at 23° from the normal to the ac plane, with a harmonic mean of 20.2. Their density-of-states mass, with all bands and valleys, is 13.7 mₑ. At the edge's own wavevector, the next band lies 0.08 eV lower. Among the states within 0.1 eV of the edge, that vertical distance falls to about 0.02 eV.", "The remaining notes are on the crystal's structure and ground state.", "Its volume ends 9% smaller than in the measured structure from which it began. The calculation leaves out thermal and zero-point expansion."], "on_the_method": {"known_error": "We have no test on crystals of molecules or on bands as narrow as its electrons' and holes', whose masses depend strongly on the functional, and whose real carriers often hop as small polarons."}}, "run_times": {"this_property": ["r²SCAN+rVV10 single point with band energies, 6 runs (60 atoms, 3×3×3 k-mesh): from 10 s (bands at 2 k-points) to 38 s (bands at 298 k-points) on 16 vCPUs, summing to 2.0 min.", "BoltzTraP2, band interpolation and Boltzmann transport (60 atoms, 10 bands, 366 irreducible k-points): 5 s on 4 vCPUs (AMD EPYC).", "Together these used 33 vCPU-minutes."]}}